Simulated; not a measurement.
{"formula": "SrYAuS3", "space_group": "Cmcm", "property": "phonon spectrum", "method": {"name": "harmonic phonons by finite displacements in r²SCAN", "program": "Our DFT code for the forces and phonopy 4.13 for the interpolation, with our own scripts for the force constants and sums", "known_error": "In our tests of r²SCAN, 11 of 136 crystals with a measured structure had an imaginary mode, and in 7 crystals whose lowest mode was at 20i to 73i cm⁻¹, VASP's lay within 9 cm⁻¹ of it."}, "notes": ["The force constants are from frozen waves at 6 distinct wavevectors, on a superlattice that is at least 8 Å across.", "The LO–TO splitting is from Born charges and ε∞ found by perturbation theory in our DFT code with r²SCAN.", "The zone's boundary is listed only where a wave doubles the cell.", "The dispersion's lines are in the reciprocal axes of the conventional cell, and run from Γ up to the wave that doubles the primitive cell. A point with * is interpolated, which is least sure for the lowest branches, and can make a real mode imaginary. At ζ = 0 the longitudinal modes have their shift for that direction. On a superlattice under 10 Å across, a low mode with * can be off by half or more, as one was in our test of HfVGe.", "A negative frequency is an imaginary one.", "Wavevectors q are in the reciprocal axes of the conventional cell. After ≡ comes the shortest equivalent one.", "The values leave out spin–orbit coupling.", "The remaining notes are on the crystal's structure and ground state.", "The gap in r²SCAN is typically 20 to 30% too narrow, by our tests."], "caution": "Some of these results are doubtful; see the notes after them.", "values": {"has_imaginary_modes": true, "most_imaginary_frequency_cm-1": -29, "most_imaginary_at": "Γ", "highest_frequency_cm-1": 306, "optical_frequencies_at_gamma_cm-1": [-29, -5, 38, 48, 57, 64, 69, 72, 78, 83, 97, 101, 109, 129, 154, 162, 168, 171, 178, 180, 196, 208, 220, 223, 226, 230, 238, 244, 255, 269, 283, 292, 306], "frequencies_at_zone_boundary_cm-1": {"q = (1, 0, 0) ≡ (0, 1, 0)": [-24, -13, 8, 43, 47, 49, 52, 58, 58, 75, 80, 83, 83, 89, 99, 115, 129, 166, 169, 170, 172, 172, 175, 193, 207, 217, 225, 227, 227, 237, 244, 266, 284, 292, 303, 304], "q = (0, 0, 1/2)": [-17, -17, 22, 22, 41, 41, 47, 47, 55, 55, 88, 88, 93, 93, 116, 116, 125, 125, 165, 165, 179, 179, 203, 203, 223, 223, 224, 224, 242, 242, 257, 257, 283, 283, 299, 299], "q = (1, 0, 1/2) ≡ (0, 1, 1/2)": [-15, -15, 43, 43, 46, 46, 54, 54, 67, 67, 83, 83, 93, 93, 104, 104, 134, 134, 167, 167, 173, 173, 199, 199, 210, 210, 226, 226, 237, 237, 251, 251, 294, 294, 300, 300], "q = (1/2, 1/2, 0)": [33, 39, 39, 44, 45, 47, 52, 52, 91, 93, 98, 103, 111, 123, 138, 147, 149, 160, 179, 181, 189, 195, 196, 198, 204, 218, 227, 248, 249, 252, 254, 268, 269, 274, 294, 303], "q = (1/2, 1/2, 1/2)": [36, 36, 41, 41, 48, 48, 52, 52, 95, 95, 101, 101, 119, 119, 137, 137, 154, 154, 183, 183, 191, 191, 201, 201, 209, 209, 236, 236, 253, 253, 259, 259, 273, 273, 299, 299]}, "dispersion_cm-1": {"(ζ, 0, 0)": {"ζ = 0": [-22, -5, 0, 0, 0, 38, 48, 57, 64, 69, 72, 78, 83, 97, 101, 109, 129, 154, 162, 171, 178, 180, 196, 208, 214, 220, 223, 230, 238, 244, 255, 269, 283, 284, 292, 306], "ζ = 1/2*": [34, 38, 41, 42, 45, 46, 52, 52, 91, 92, 99, 104, 111, 127, 129, 149, 155, 156, 177, 183, 188, 194, 198, 198, 204, 216, 228, 248, 249, 252, 253, 268, 270, 275, 294, 303], "ζ = 1": [-24, -13, 8, 43, 47, 49, 52, 58, 58, 75, 80, 83, 83, 89, 99, 115, 129, 166, 169, 170, 172, 172, 175, 193, 207, 217, 225, 227, 227, 237, 244, 266, 284, 292, 303, 304]}, "(0, ζ, 0)": {"ζ = 0": [-29, -5, 0, 0, 0, 38, 48, 57, 64, 69, 72, 78, 83, 97, 101, 109, 154, 156, 162, 168, 171, 178, 180, 196, 208, 220, 223, 226, 238, 244, 253, 269, 283, 286, 297, 306], "ζ = 1/2*": [-25, 4, 8, 36, 40, 42, 49, 55, 60, 72, 72, 80, 83, 92, 100, 109, 146, 163, 163, 168, 173, 176, 177, 194, 207, 216, 224, 227, 235, 241, 248, 267, 285, 288, 300, 306], "ζ = 1": [-24, -13, 8, 43, 47, 49, 52, 58, 58, 75, 80, 83, 83, 89, 99, 115, 129, 166, 169, 170, 172, 172, 175, 193, 207, 217, 225, 227, 227, 237, 244, 266, 284, 292, 303, 304]}, "(0, 0, ζ)": {"ζ = 0": [-29, -5, 0, 0, 0, 38, 54, 57, 64, 69, 72, 78, 83, 97, 109, 109, 129, 154, 162, 168, 178, 180, 196, 208, 220, 223, 226, 230, 238, 244, 255, 259, 282, 283, 292, 306], "ζ = 1/4*": [-24, -10, 8, 19, 31, 34, 54, 55, 59, 60, 79, 87, 87, 96, 100, 118, 128, 143, 163, 167, 178, 180, 198, 207, 220, 224, 225, 227, 239, 246, 254, 259, 282, 284, 294, 304], "ζ = 1/2": [-17, -17, 22, 22, 41, 41, 47, 47, 55, 55, 88, 88, 93, 93, 116, 116, 125, 125, 165, 165, 179, 179, 203, 203, 223, 223, 224, 224, 242, 242, 257, 257, 283, 283, 299, 299]}}, "density_of_states": {"bin_width_cm-1": 20, "percent_of_modes": [1, 7, 13, 2, 9, 7, 5, 4, 6, 10, 7, 6, 9, 5, 6, 2], "percent_imaginary": 1.0}, "mean_frequency_cm-1": null, "zero_point_energy_meV_per_atom": null, "vibrational_entropy_J_per_K_mol_atoms": null, "isochoric_heat_capacity_J_per_K_mol_atoms": null}, "structure": {"cell": {"a": 4.013, "b": 13.273, "c": 10.311}, "sites": [["Sr", "4c", 0, 0.2484, 0.25], ["Y", "4a", 0, 0, 0], ["Au", "4c", 0, 0.5347, 0.25], ["S", "4c", 0, 0.9135, 0.25], ["S", "8f", 0, 0.3597, 0.5542]], "relaxed_in": "r²SCAN", "starting_structure": "a calculated one from the Open Quantum Materials Database"}, "ground_state": {"method": "r²SCAN", "program": "our DFT code", "energy_above_hull_meV_per_atom": 90, "magnetic_order": "none"}, "notes_on_the_results": {"notes": ["There are imaginary modes at 4 of the 6 wavevectors that were calculated. The lowest calculated mode is 29i cm⁻¹ at Γ. It has 54% of its kinetic energy on Au, 24% on S and 17% on Y, and moves the atoms mostly along a. S moves furthest. So the crystal would distort at 0 K, unless zero-point motion prevents it. Heat can make such a structure stable, which harmonic phonons can't show.", "The optical frequencies at Γ are without the shift of the longitudinal modes, which takes none above the highest.", "The sums over the modes don't count as values, since they need every mode to be real. With every imaginary mode, which is 1.0% of all, taken as a real one of the same size, the sums over the zone give a mean frequency of 155 cm⁻¹, a zero-point energy of 28.9 meV per atom, and at 298 K an entropy of 38.6 and a heat capacity of 23.5 J/(K·mol of atoms)."]}, "run_times": {"this_property": ["Our DFT code, r²SCAN single point (12 atoms, 96 k-points): 22 s on 4 vCPUs (Intel Xeon).", "Our DFT code, r²SCAN single point, 55 runs: from 8 s (12 atoms, 96 k-points) to 53 s (24 atoms, 48 k-points) on 16 vCPUs, summing to 26 min.", "Our DFT code, r²SCAN DFPT permittivity and Born charges with their ground state (12 atoms, 81 k-points, further k-points of its own for the field's response): 43 s on 16 vCPUs (Intel Xeon).", "phonopy, phonon spectrum and thermal properties from given force constants (12 atoms): 2 s on 4 vCPUs (AMD EPYC).", "phonopy, phonon density of states from given force constants (12 atoms): 2 s on 4 vCPUs (AMD EPYC).", "phonopy, phonon dispersion from given force constants (12 atoms): 2 s on 4 vCPUs (AMD EPYC).", "Together these used 7.1 vCPU-hours."]}}